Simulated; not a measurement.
{"formula": "Ti2MnPt9", "space_group": "P4/mmm", "property": "magnetic moments under pressure", "method": {"name": "r²SCAN, from cells of slightly less and more volume with the shape and atoms relaxed, at 0 K", "program": "dft", "known_error": "In our tests of r²SCAN on three strongly magnetic metals, the net moment's fall with pressure was within 12% of the measured one in two of them, but three times too small in YFe₂, and in 29 crystals whose d ln m/d ln V was 1 or more, another meta-GGA found no magnetic order in half, and typically differed by a factor of two in the rest."}, "notes": ["The values leave out spin–orbit coupling.", "The remaining notes are on the crystal's structure and ground state.", "r²SCAN can give a metal moments that are too large, or that the real one lacks, and can choose the wrong order."], "caution": "The crystal's structure or ground state is in some doubt; see the notes after the results.", "values": {"log_moment_slope_with_log_volume": 0.3, "hydrostatic_bulk_modulus_GPa": 245}, "structure": {"cell": {"a": 3.92, "c": 11.743}, "sites": [["Ti", "2g", 0, 0, 0.3286], ["Mn", "1a", 0, 0, 0], ["Pt", "1c", 0.5, 0.5, 0], ["Pt", "2e", 0, 0.5, 0.5], ["Pt", "2h", 0.5, 0.5, 0.3349], ["Pt", "4i", 0, 0.5, 0.1703]], "relaxed_in": "r²SCAN", "starting_structure": "a calculated one from the Alexandria database"}, "ground_state": {"method": "r²SCAN", "program": "dft", "energy_above_hull_meV_per_atom": 0, "magnetic_order": "antiferromagnetic", "kind_of_order_is_decided_in_this_method": false}, "notes_on_the_results": {"notes": ["With 2% less and more volume (steps of 0.02 in ln V), and the shape and atoms relaxed, in the same magnetic order, the pressure changes by +5.15 and −4.64 GPa, which is a bulk modulus of 245 GPa. Each 1% of volume changes a by 0.33% and c by 0.34%.", "The integral of the spin density's size, which is 0.40 μB per atom, changes by −0.61% when squeezed and by +0.59% when stretched, so d ln m/d ln V is 0.30.", "The remaining notes are on the crystal's structure and ground state.", "The magnetic order is undecided, since the lowest states are too close to rank with confidence."]}, "run_times": {"this_property": ["r²SCAN relaxation in a fixed cell, 6 runs (24 atoms, 270 k-points, spin-polarised): from 47 s to 2.8 min (both of those: 2 steps) on 16 vCPUs, summing to 11 min."]}}